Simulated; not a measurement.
{"material": "amorphous Ti₀.₈La₀.₂O₁.₉ on GaN", "family": "amorphous insulators on GaN and silicon carbide", "design": {"channel": "GaN", "host": "Ti", "guest": "La", "share": 0.2, "nitrogen": 0}, "what": "band alignment of amorphous Ti₀.₈La₀.₂O₁.₉ on GaN(0001)", "method": "The line-up is the mean of 10 stacks in r²SCAN, and the insulator's edges are the median of 6 vibrating cells in dielectric-dependent PBE0. All were quenched with the learned potential PET-MAD. The channel's edges are HSE06's, with spin–orbit coupling. The code is our DFT code, but for the channel's lattice and spin–orbit shift and the permittivity, which are VASP's. The interfaces are abrupt, with no interlayer. A stack has a gap if r²SCAN gives it over 0.3 eV at its one k-point. The others are averaged in, and the barriers are unsound if they are the majority. VASP is version 6.6.1, in our patched build r9 for the channel, and our patched build r10 for the permittivity. Stacks and cells of the glass are tested by their structures, with limits of our own, and those that fail are left out of the means. A stack fails if no chain of bonds leads through its insulator, if it holds a molecule of N₂, or if it partly crystallised. A cell of the glass fails for either of the last two reasons, and also counts as partly crystallised if neighbouring cations' bond-order vectors q₆ overlap by over 0.5 on average. One with a bond between two anions is also run in r²SCAN on 2×2×2 k-points, and fails unless it has a gap of at least 0.5 eV there. Any that fail several tests are counted under only one. The method's own check against measurements was made without these tests. In 3 of the 6 cells of the glass that count, the conduction edge passes over a different number of empty levels in the snapshot than at rest, so its shift with the vibrations is partly a change of level. PET-MAD gives forces in two ways, as the gradient of its energy and by a quicker direct prediction, which needn't agree with it. The glass alone was quenched with the gradient. The stacks, and the glasses in the method's own check against measurements, were quenched with the direct forces. On average, the middles of the stacks' films are 93% as dense as the glass. The optical permittivity is from r²SCAN in VASP.", "check_against_measurements": {"summary": "Barriers for holes were compared with 18 photoemission values from three groups, mostly of simple oxides on GaN. A change of insulator within one group's values was 0.63 eV off, against 1.03 eV for predicting no change, but among the metal oxides alone it was hardly better than predicting no change. Barriers for electrons failed the same check (1.6 eV off, no better than no change), and oxynitrides, the interface's own dipole and the other properties are unchecked.", "properties": {"barrier for holes": {"bar": "missed, with an error in a change of 0.63 eV, where 0.5 was allowed and predicting no change gives 1.03", "least_change_taken_as_resolved": "0.65 eV"}}, "failed": {"barrier for electrons": "an error in a change of 1.63 eV, against a bar of 0.50 and 1.60 for predicting no change"}}, "known_limit": "Against 12 measured cases on GaN and SiC, ten of this method's conduction edges were within about 0.8 eV, as often high as low. MgO's was about 3 eV too low, and that of an oxide of Al and Ti 1.5 eV too high. So a change in the barrier for electrons between insulators was no better than predicting none.", "caveats": ["By our own rule, a cell is partly crystallised if its cations' strongest Bragg peak is over half a perfect crystal's. Glassy ones have 0.15 to 0.4 of it, and some lie between.", "The hybrid's gaps of these glasses can miss those of real films by about 2 eV either way. Silica's is 9.9 eV against a measured 8.9 (Afanas'ev and Stesmans, 2000), and MgO's barriers on GaN are 2.3 eV for holes and 0.1 for electrons, against a measured 1.2 and 2.8 (Supardan and colleagues, 2019)."], "against_photoemission": "This very pair wasn't compared. In the check's TiO₂ on GaN, the insulator's conduction edge over the channel's valence edge is 0.53 eV above one group's measured value, and the barrier for holes is 0.34 eV above one group's measured value. This design may miss by another amount.", "percent_of_stacks_with_a_gap": 100.0, "channel_gap_ev": 3.154, "values": {"electron_barrier_ev": 0.793, "hole_barrier_ev": 0.749, "insulator_gap_ev": 4.696, "density_g_cm3": 4.025, "optical_permittivity": 4.558}, "standard_errors_of_sampling": {"electron_barrier_ev": 0.115, "hole_barrier_ev": 0.103, "insulator_gap_ev": 0.115, "density_g_cm3": 0.058, "optical_permittivity": 0.076}, "tests_of_the_structures": {"stacks": {"calculated": 10, "passed": 10}, "cells_of_the_glass": {"calculated": 6, "passed": 6}}, "definitions": "The barrier for holes is the channel's valence edge less the insulator's, and that for electrons is the insulator's conduction edge less the channel's. By our own rule, the glass's valence edge passes over one filled level for every 20 anions, which in oxides usually puts it 0.2 to 0.7 eV under the highest, and with nitrogen can put it further. Its conduction edge passes over up to as many empty levels that are spread over fewer than ten atoms.", "run_times": ["r²SCAN and HSE06 on the channel's crystal in our DFT code (4 atoms): 11 s on 16 vCPUs (Intel Xeon).", "melt and quench of the insulator on the channel with PET-MAD, 10 runs (293 atoms): 932 to 1,775 s each on 16 vCPUs (AMD EPYC).", "r²SCAN relaxation of the stack in our DFT code, 10 runs (383 atoms): 616 to 1,020 s each on 16 vCPUs (AMD EPYC, Intel Xeon).", "melt, quench and vibrations of the glass with PET-MAD, on its energy's gradient, 6 runs (116 atoms): 4,289 to 5,906 s each on 4 vCPUs (AMD EPYC).", "r²SCAN relaxation of the glass in our DFT code, 6 runs (116 atoms): 348 to 1,208 s each on 16 vCPUs (AMD EPYC, Intel Xeon).", "levels of the glass in our DFT code, once with HSE06 and twice with dielectric-dependent PBE0, 6 runs (116 atoms): 371 to 544 s each on 16 vCPUs (AMD EPYC)."]}